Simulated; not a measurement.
{"formula": "La3CuSiSe7", "space_group": "P6_3", "property": "point defect", "of": {"defect": "Se vacancy", "site": ["Se", "6c", 0.1079, 0.5837, 0.7292]}, "method": {"name": "DD-RSH-CAM supercell at one k-point, with the atoms held where r²SCAN+rVV10 left them after a search in PBEsol, and corrected for its size", "program": "VASP 6.6.1, with our DFT code for the band gap and the permittivities, and pydefect 0.10.1 for the correction", "known_error": "Seven anion vacancies' levels were 0.2 eV from measured ones on average."}, "notes": ["Only the nearest neighbours are listed, so longer bonds may be left out.", "The remaining notes are on the crystal's structure and ground state.", "r²SCAN+rVV10 puts Cu's and Ag's filled d levels too high, so such a compound's gap is typically 0.6 to 1.1 eV too narrow, and can close."], "caution": "Some of these results are doubtful; see the notes after them.", "values": {"host_band_gap_eV": 2.48, "stable_charges": [2, 0], "further_charges_may_be_stable": true, "transition_levels": [{"charges": "+2/0", "above_valence_band_eV": 1.18, "below_conduction_band_eV": 1.3}]}, "structure": {"cell": {"a": 10.713, "c": 6.099}, "sites": [["La", "6c", 0.1281, 0.3565, 0], ["Cu", "2a", 0, 0, 0.4748], ["Si", "2b", "1/3", "2/3", 0.5874], ["Se", "2b", "1/3", "2/3", 0.2191], ["Se", "6c", 0.0899, 0.2516, 0.4855], ["Se", "6c", 0.1079, 0.5837, 0.7292]], "relaxed_in": "r²SCAN+rVV10", "starting_structure": "a calculated one from the Materials Project"}, "ground_state": {"method": "r²SCAN+rVV10", "program": "our DFT code", "energy_above_hull_meV_per_atom": 0, "magnetic_order": "none"}, "notes_on_the_results": {"notes": ["Charges from +2 to 0 were calculated, in a supercell of 48 atoms whose images lie 10.7 Å apart. There, at one mean-value k-point, away from Γ, VASP relaxed eight defect structures with PBEsol, and then, with r²SCAN+rVV10, the best at each charge that the defect held. A relaxation stops, often at its first step in the second functional, once it is predicted to gain under 4 meV more in the first or 8 meV in the second, and that gain is counted. One that runs out of steps may have up to 50 meV left. The size correction (after Kumagai and Oba) uses a static permittivity of 14.6 to 15.7 by axis. Of three sites it is on the one that is lowest at a charge of +2, by 0.51 and 0.65 eV in PBEsol. Its other charges were started only there, and on another site its levels may differ.", "VASP then ran DD-RSH-CAM on three of the defect's structures and on the perfect cell, with the atoms held. Those are the states that were stable in r²SCAN or might become so, and the hybrid hasn't tested any other charge. The valence-band top is the perfect cell's highest level, moved by r²SCAN's step from its k-point to the true top, and the gap of 2.5 eV is DD-RSH-CAM's by our DFT code. DD-RSH-CAM's share of exact exchange falls from 100% at short range to 13% at long range, which is the inverse of the crystal's electronic permittivity, and is half way between at 0.4 Å. In our tests DD-RSH-CAM gives Cu₂O its measured gap, but makes those of CuCl, CuBr and CuI 0.5 to 0.8 eV too wide.", "As the Fermi level rises through the gap, the defect's charge goes from +2 to 0. (+2/0) lies 1.18 eV above the valence-band top and 1.30 eV below the conduction-band bottom. It takes more than one electron at once (negative U), and there the charge +1 lies 0.28 eV higher. No negative state was found to be stable in the gap.", "Counting from the valence-band top, the study from r²SCAN+rVV10's energies, in HSE06's gap of 2.3 eV, has (+2/0) at 0.80 eV. That puts (+2/0) 1.48 eV below HSE06's conduction-band bottom.", "At a charge of +2, one Si atom nearby moves 1.3 Å away from the site, and then has 4 Se at 2.22 to 2.48 Å. At a charge of 0, its nearest Si (at first 2.29 Å away) moves about 0.35 Å inwards.", "Much of the conduction-band bottom lies on La, whose 4f levels r²SCAN+rVV10 misplaces, so the defect's levels are less sure than usual. No run was made at a negative charge, since the search stops where PBEsol shows no level of the defect's own for more electrons, so such a state isn't ruled out."]}, "run_times": {"this_property": ["Our DFT code, r²SCAN DFPT permittivity and Born charges with their ground state (24 atoms, 45 k-points, further k-points of its own for the field's response): 1.7 min on 16 vCPUs (AMD EPYC).", "Our DFT code, RPA@r²SCAN dielectric matrix at one q-point with its ground state (24 atoms, 2 k-points, 2,529 empty bands, 100 eV screening cutoff): 1.8 min on 16 vCPUs (AMD EPYC).", "Our DFT code, DD-RSH-CAM single point (24 atoms, 36 k-points): 6.8 min on 32 vCPUs (Intel Xeon).", "Our DFT code, DD-RSH-CAM's screened stand-in single point with band energies (24 atoms, 36 k-points, bands at 3 k-points): 7.5 min on 32 vCPUs (AMD EPYC).", "Our DFT code, r²SCAN single point (24 atoms, 36 k-points): 43 s on 4 vCPUs (AMD EPYC).", "Our DFT code, r²SCAN single point (24 atoms, 96 k-points): 17 s on 16 vCPUs (AMD EPYC).", "Our DFT code, r²SCAN single point with band energies, 2 runs (24 atoms, 36 k-points): 35 s (bands at 37 k-points) and 36 s (bands at 27 k-points) on 16 vCPUs (AMD EPYC).", "Our DFT code, HSE06 single point with band energies (24 atoms, 36 k-points, bands at 3 k-points): 6.8 min on 32 vCPUs (AMD EPYC).", "Our DFT code, r²SCAN single point with band energies (24 atoms, 45 k-points, bands at 4 k-points): 44 s on 4 vCPUs (AMD EPYC).", "Our DFT code, r²SCAN DFPT Γ-point phonons, permittivity and Born charges with their ground state (24 atoms, 45 k-points, further k-points of its own for the field's response): 3.4 min on 16 vCPUs (AMD EPYC).", "pydefect, finite-size charge corrections, 10 runs: 2 to 3 s each on 4 vCPUs, summing to 27 s.", "Its runs, timed or not, include those on the perfect crystal, and the semilocal search for the defect's structures."]}}